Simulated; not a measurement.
{"formula": "Ti3Ni4", "space_group": "R-3", "property": "surface energy and work function", "of": {"face": "(1 1 -2 0)", "terminations": ["2 Ni, with Ti at 0.75 Å beneath it as cut", "Ti, with Ni at 0.15 Å beneath it as cut"]}, "method": {"name": "r²SCAN on a slab", "program": "dft", "known_error": "In our r²SCAN tests, work functions were 0.2 eV too low on average and up to 0.7 (37 faces of 16 crystals), and five elements' mean surface energies within 21% of measurement; compounds' are untested."}, "notes": ["The slab has no spin, so any moment that Ni would take up at the face is left out.", "The surface stress is rough: in our test on one face of a metal, it went from 0.8 to 1.9 N/m with the mesh and the thickness.", "The slab's two sides differ, so its energy and stress are their means, and any pair of numbers is in the order of the terminations.", "The slab is bare and stoichiometric. A learned potential (PET-OMat) chose its cut and starting positions, from which r²SCAN relaxed it, with its middle held. A reconstruction may have been missed, and no other thickness was tried."], "structure": {"cell": {"a": 11.158, "c": 5.004}, "sites": [["Ti", "18f", 0.0427, 0.2193, 0.2181], ["Ni", "3a", 0, 0, 0], ["Ni", "3b", 0, 0, 0.5], ["Ni", "18f", 0.0524, 0.2649, 0.7072]], "relaxed_in": "r²SCAN", "starting_structure": "a calculated one from the Materials Project", "slab": {"atoms": 28, "thickness_A": 11.2, "surface_cell": {"a": 5.0, "b": 6.65, "gamma": 75.5}}}, "values": {"mean_surface_energy_J_per_m2": 2.15, "work_function_eV": [4.44, 3.84], "mean_tensile_surface_stress_averaged_over_directions_N_per_m": 1.7, "outer_atoms_move_out_from_slab_middle_A": [{"Ni": {"least": -0.35, "greatest": -0.17}}, {"Ti": -0.12}]}, "ground_state": {"method": "r²SCAN", "program": "dft", "energy_above_hull_meV_per_atom": 16, "magnetic_order": "none"}, "notes_on_the_results": {"notes": ["The cut breaks 37.2 Ti–Ni (2.50 to 2.73 Å), 12.4 Ni–Ni (2.56 to 2.90 Å) and 9.3 Ti–Ti (2.90 to 3.13 Å) bonds per nm², for the two new faces together.", "Another cut of this face gives 2.13 J/m²."]}, "run_times": {"this_property": ["The learned potential PET-OMat, first guess at the structure, which DFT may not use (14 atoms): 8 s on 4 vCPUs (Intel Xeon).", "The learned potential PET-OMat, screening and relaxations of candidate slabs, 4 runs: from 83 s (at most 112 atoms, 1 face) to 4.6 min (at most 112 atoms, 13 faces) on 16 vCPUs, summing to 11 min.", "r²SCAN relaxation in a fixed cell, 6 runs (cell with vacuum): from 54 s (28 atoms, 48 k-points, 4 steps) to 3.0 min (70 atoms, 24 k-points, 7 steps) on 16 vCPUs (AMD EPYC), summing to 14 min.", "r²SCAN single point, 11 runs: from 43 s (14 atoms, 1,215 k-points) to 3.8 min (14 atoms, 1,364 k-points) on 16 vCPUs, summing to 24 min.", "Together these used 13 vCPU-hours.", "These runs were for 6 cuts of its faces together."]}}